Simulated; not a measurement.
{"formula": "Ti3Rh2Sn3", "space_group": "P-62m", "property": "relaxed structure and formation energy", "method": {"name": "r²SCAN", "program": "dft", "known_error": "On alloys and other crystals with few anions or none in our tests, it missed measured formation enthalpies by 0.05 eV per atom and volumes by 1.5% on average. Its competing phases and elements may have used any of our builds. Put on one zero, their energies agreed within 0.13 meV per atom in nine of ten, but about one magnetic run in fifty ended in another state."}, "notes": ["A learned potential took the relaxation's first steps, and DFT finished it. No distortion of lower symmetry was looked for, except any that an order of spins or orbitals brings, so the crystal may be unstable against one.", "The values with spin–orbit coupling rest on a further run, with no atom moved and the spins started along c. All the others leave it out.", "The hull is built from a list of measured and predicted phases of these elements, in the same method. Most of those were relaxed by a learned potential and then loosely by DFT, which in a few left the potential's cell as it was.", "In our tests the cohesive energies of 22 transition metals missed by 0.4 eV per atom on average, and a compound carries its elements' errors in proportion.", "The states at the Fermi level are averaged over about 0.1 eV.", "The formation energy is relative to ω-Ti (lower in r²SCAN than its usual form), fcc Rh and grey Sn.", "Our list of phases has no other structure of this formula, so none was compared.", "r²SCAN puts grey tin, the reference for Sn, about 0.1 eV per atom too far below white tin, the metal (against the real difference in Mehl et al., arXiv:2010.07168). So a metal's formation energy can be about 0.1 eV too high for each Sn atom, as our fit to measured intermetallics also finds, with a wide scatter. That changes its energy above the hull only where elemental Sn is a competing phase."], "caution": "Some of these results are doubtful; see the notes after them.", "values": {"formation_energy_eV_per_atom": -0.538, "energy_above_hull_meV_per_atom": 81, "cohesive_energy_eV_per_atom": 4.88, "band_gap_eV": 0.0, "states_at_fermi_level_per_eV_per_atom": 0.67, "unenhanced_sommerfeld_coefficient_mJ_per_K2_per_mol_of_atoms": 1.58, "density_g_per_cm3": 8.22, "volume_Å3_per_atom": 17.82, "magnetic_order": "ferrimagnetic", "kind_of_order_is_decided_in_this_method": false, "net_moment_μB_per_formula_unit": 0.54, "formation_energy_with_spin_orbit_eV_per_atom": -0.537, "band_gap_with_spin_orbit_eV": 0.0, "states_at_fermi_level_with_spin_orbit_per_eV_per_atom": 0.67, "dimensions_of_bonding": 3, "is_polar": false, "nearest_neighbours_Å": {"Ti–Rh": 2.75, "Rh–Sn": 2.78}, "neighbours": {"Ti": "4 Rh at 2.75 Å, 6 Sn (4 at 2.93 and 2 at 3.03 Å) and 2 Ti at 3.01 Å", "Rh": "6 Ti at 2.75 Å, 3 Sn at 2.78 Å and 2 Rh at 3.01 Å", "Sn": "2 Rh at 2.78 Å, 6 Ti (4 at 2.93 and 2 at 3.03 Å) and 4 Sn (2 at 3.01 and 2 at 3.33 Å)"}, "lowest_mixture_of_other_formulas": [{"formula": "Ti7Rh7Sn6", "space_group": "Cm", "share_of_atoms": 0.714, "formation_energy_eV_per_atom": -0.736, "structure_is_from": "our own calculations"}, {"formula": "Ti2Sn3", "space_group": "Cmce", "share_of_atoms": 0.212, "formation_energy_eV_per_atom": -0.303, "structure_is_from": "the Materials Project"}, {"formula": "Ti6Sn5", "space_group": "P6_3/mmc", "share_of_atoms": 0.074, "formation_energy_eV_per_atom": -0.397, "structure_is_from": "the Materials Project"}], "energy_above_that_mixture_meV_per_atom": 81}, "structure": {"cell": {"a": 7.399, "c": 3.007}, "sites": [["Ti", "3f", 0.3852, 0, 0], ["Rh", "2d", "1/3", "2/3", 0.5], ["Sn", "3g", 0.7404, 0, 0.5]], "relaxed_in": "r²SCAN", "before_relaxation": {"source": "a calculated one from the Alexandria database", "space_group": "P-62m", "cell": {"a": 7.425, "c": 3.028}, "sites": [["Ti", "3f", 0.3865, 0, 0], ["Rh", "2d", "1/3", "2/3", 0.5], ["Sn", "3g", 0.7428, 0, 0.5]]}}, "notes_on_the_results": {"notes": ["The magnetic order is undecided, since most of the net moment is that of Ti spins, alone or in chains or layers, on which the other spins' couplings largely cancel, and no order was obtained that differs only in that these alternate. DFT often gives a metal weak moments that the real one lacks, so this one's may not be real."]}, "run_times": {"relaxation_and_ground_state": ["The learned potential PET-MAD, first guess at the structure, which DFT may not use (8 atoms): 15 s on 4 vCPUs (AMD EPYC).", "r²SCAN single point, 6 runs (8 atoms): from 10 s (300 k-points, light settings) to 46 s (784 k-points, spin-polarised) on 4 vCPUs (AMD EPYC), summing to 2.4 min.", "r²SCAN single point, 2 runs (spin-polarised): 29 s (16 atoms, 216 k-points, light settings) and 29 s (8 atoms, 784 k-points) on 16 vCPUs (AMD EPYC).", "r²SCAN relaxation (8 atoms, 300 k-points, spin-polarised, 6 steps): 18 s on 16 vCPUs (AMD EPYC).", "r²SCAN single point (16 atoms, 150 k-points, spin-polarised, light settings): 3.5 min on 4 vCPUs (AMD EPYC).", "r²SCAN single point, 2 runs (16 atoms, 216 k-points, spin-polarised, light settings): 2.2 to 2.4 min each on 16 vCPUs (AMD EPYC).", "r²SCAN single point with band energies (8 atoms, 784 k-points, bands at 328 k-points, spin-polarised): 45 s on 16 vCPUs (AMD EPYC).", "r²SCAN single point with density of states (8 atoms, 160 k-points, 1,280-point k-mesh for the density of states, spin-polarised): 19 s on 16 vCPUs (AMD EPYC).", "r²SCAN+SOC single point with density of states (8 atoms, 160 k-points, 1,280-point k-mesh for the density of states): 61 s on 16 vCPUs (AMD EPYC).", "Together these used 2.6 vCPU-hours."]}}